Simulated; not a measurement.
{"formula": "YScSe2", "space_group": "R3m", "property": "optical response and colour of a metal", "method": {"name": "r²SCAN", "program": "dft", "known_error": "In our tests on 21 metals, its reflectance near 633 nm missed the measured one by 4 percentage points in the median, but by 19 to 28 in copper, TiN and AuAl₂, and in an earlier test by 38 in VN."}, "notes": ["The spectrum is that of independent particles, without local fields or spin–orbit coupling. The free electrons' damping isn't calculated, but taken as 0.1 eV. The transitions between bands are smeared by 0.1 eV, and their lifetimes, which would smooth peaks and dips, are left out.", "A reflectance is a flat surface's at normal incidence, and the colour is that of its mirror reflection in daylight. They and ε are means over polarisations. The film is free-standing and has that mean ε, and the sunlight is AM1.5G. The sphere is far smaller than the wavelength, and a value for a range is a mean over photon energy.", "The lowest plasmon is taken as the first energy at which ε₁ rises through zero with an ε₂ under 2, or under 5 if that zero is sharp. The strongest peak of energy loss can lie far higher. Over 8 eV ε₁ often grazes zero, so the plasmon can be many eV wide, and another zero could have counted. Its energy hasn't been tested against measurement."], "values": {"unscreened_plasma_energy_of_free_electrons_eV": 1.7, "least_unscreened_plasma_energy_over_polarisations_eV": 1.47, "polarisation_of_plasmon_and_onset": "across c", "lowest_plasmon_eV": 17.49, "interband_onset_eV": null, "reflectance_percent": {"450 nm": 21, "550 nm": 39, "633 nm": 57, "650 nm": 60}, "permittivity_at_633_nm": {"ε1": -5.3, "ε2": 6.5}, "interband_ε2": {"0.5 eV": 52, "0.75 eV": 53, "1 eV": 33, "1.25 eV": 31, "1.5 eV": 21, "2 eV": 6.1, "3 eV": 2.5, "5 eV": 7.2}, "plasmonic_quality_−ε1/ε2_at_633_nm": 0.81, "colour_CIELAB": {"L*": 71, "a*": 3, "b*": 28, "C*": 28}, "sunlight_absorbed_by_an_opaque_piece_percent": 47, "daylight_through_a_10_nm_film_percent": 58, "width_of_hyperbolic_range_eV": 0.0, "absorption_of_a_small_sphere_in_water_um2_per_um3": {"400 to 700 nm": 34, "700 to 1350 nm": 6.4}, "mean_interband_ε2_from_800_to_2500_nm": 39}, "structure": {"cell": {"a": 3.87, "c": 20.731}, "sites": [["Y", "3a", 0, 0, 0], ["Sc", "3a", 0, 0, 0.1772], ["Se", "3a", 0, 0, 0.4236], ["Se", "3a", 0, 0, 0.585]], "relaxed_in": "r²SCAN", "starting_structure": "a calculated one from the Alexandria database"}, "ground_state": {"method": "r²SCAN", "program": "dft", "energy_above_hull_meV_per_atom": 59, "magnetic_order": "none"}, "notes_on_the_results": {"notes": ["The free electrons' plasma energy is 1.70 eV (1.8 across c and 1.5 along c). The plasmon is given for light polarised across c, where the crystal conducts best. That polarisation's ε₁ first rises through zero at 0.21 eV, but with an ε₂ of 30 that is too damped to count as a plasmon. The lowest zero that is sharp, or has little loss, is the plasmon at 17.49 eV. By axis, the lowest plasmons are: none under 8 eV (a zero at 0.21 eV is too damped) across c and 2.75 eV (a zero at 0.19 eV is too damped) along c.", "Up to 8 eV, the mean ε₂ of the transitions between bands has local peaks of 68 at 0.6 eV and 8.0 at 5.5 eV. For light polarised across c, the ε₂ of the transitions between bands is already over 1 at 0.3 eV, the lowest energy that is looked at, so no onset is given. A clear window, in which it stays under 1 just above the plasmon, is looked for only where the plasmon lies under 5 eV.", "At 633 nm, by axis, ε is −3.8 + 5.1i across c and −8.3 + 9.5i along c. Depending on the polarisation, it reflects 53% across c and 64% along c, a contrast of 12 points by the unrounded values.", "Between 0.5 and 5 eV, a small sphere of it in water absorbs with its most prominent peak at 2.48 eV, where its cross-section for each volume is 47 μm² per μm³ and ε is −2.2 + 3.8i for the polarisation that absorbs most. The sphere's plasmon needs ε₁ near −3.5 and a small ε₂.", "From 0.73 eV to 1.32 eV, ε₁ is negative for one polarisation and positive for another, and that is the widest of several such stretches. But to count as hyperbolic it has to be larger in size than ε₂ in both, and no such range is 0.05 eV wide. Within that stretch it comes nearest at 1.20 eV, where ε is −9.1 + 26i across c and 15 + 40i along c.", "The remaining notes are on the crystal's structure and ground state.", "Another structure of this formula, one from Alexandria in space group R3m too but with its atoms arranged differently, lies 46 meV per atom below the crystal."]}, "run_times": {"this_property": ["r²SCAN single point with independent-particle optics (4 atoms, 864 k-points, 64 bands, k·p interpolation between the k-points): 42 s on 4 vCPUs (AMD EPYC)."]}}